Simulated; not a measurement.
{"formula": "Mn3Fe8Si5", "space_group": "Pm-3m", "property": "vacancy", "of": {"defect": "Si vacancy", "charge": 0}, "method": {"name": "r²SCAN supercell, relaxed in a fixed cell", "program": "dft", "known_error": "In 25 pure metals the vacancy's energy was 0.3 eV from the measured one on average and up to 1.1 eV off; no alloy or metallic compound was checked, and of magnetic compounds only two oxides, whose O vacancies were 0.3 and 0.9 eV too high."}, "notes": ["An element's sites are numbered in the order in which the structure lists them.", "The remaining notes are on the crystal's structure and ground state.", "r²SCAN puts the magnetic metals Cr, Fe and Co too low in energy beside many of their compounds, so one that has been made can seem unstable, most of all where that element is among its competing phases.", "r²SCAN can give a metal moments that are too large, or that the real one lacks, and can choose the wrong order."], "caution": "Some of these results are doubtful; see the notes after them.", "structure": {"cell": {"a": 5.539}, "sites": [["Mn", "3c", 0, 0.5, 0.5], ["Fe", "8g", 0.2459, 0.2459, 0.2459], ["Si", "1a", 0, 0, 0], ["Si", "1b", 0.5, 0.5, 0.5], ["Si", "3d", 0.5, 0, 0]], "relaxed_in": "r²SCAN", "starting_structure": "a calculated one, made by putting other elements into a structure from the Materials Project or the Crystallography Open Database and relaxing it with the learned potential PET-OMat"}, "values": {"formation_energy_with_its_atom_put_in_its_element_eV": null, "element_as": null, "change_of_net_moment_muB": null}, "ground_state": {"method": "r²SCAN", "program": "dft", "energy_above_hull_meV_per_atom": 86, "magnetic_order": "antiferromagnetic"}, "notes_on_the_results": {"notes": ["Those differ slightly, which adds to the error of any difference between the runs, and can by itself fail a check.", "Its energy isn't settled. It changes the moments of atoms over 5.5 Å away by up to 0.3 μB, so the supercell has left the crystal's magnetic state. In a supercell of 128 atoms that repeats every 11.1 Å, the calculation gave 1.61 eV for the vacancy on Si1, against Si (space group Fd-3m). The cell's net moment changed by 4.86 μB. A lone vacancy's energy in this crystal may be very different, so nothing here counts as a value. A learned potential (PET-OMat) gave DFT its first guess.", "The remaining notes are on the crystal's structure and ground state.", "In its magnetic order, a distortion shifts atoms by up to 0.02 Å, which is averaged out in the structure that is given."]}, "run_times": {"this_property": ["Choice of a supercell: 2 s on 16 vCPUs (AMD EPYC).", "The learned potential PET-OMat, relaxations of a supercell with a vacancy (127 atoms, 3 defect positions): 54 s on 16 vCPUs (AMD EPYC).", "r²SCAN relaxation in a fixed cell (127 atoms, 3×3×3 k-mesh, spin-polarised, 5 steps): 2.9 h on 16 vCPUs (AMD EPYC).", "r²SCAN relaxation in a fixed cell, 2 runs (3×3×3 k-mesh, spin-polarised, 5 steps): 3.0 min (127 atoms) and 4.0 min (128 atoms) on 16 vCPUs (AMD EPYC).", "r²SCAN single point, 2 runs (32 atoms, spin-polarised): 45 s (108 k-points) and 1.7 min (432 k-points) on 4 vCPUs (AMD EPYC).", "r²SCAN single point (127 atoms, 3×3×3 k-mesh, spin-polarised): 2.8 min on 16 vCPUs (AMD EPYC 9R45).", "r²SCAN single point (127 atoms, 108 k-points, spin-polarised): 17 s on one H100 GPU.", "Together these used 49 vCPU-hours and 17 s of an H100.", "Its runs, timed or not, include those on the perfect crystal, but not any shared ones behind its element's energy."]}}